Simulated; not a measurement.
{"formula": "Pd2PtZn8", "space_group": "C2/m", "property": "plasma frequency and Fermi velocity", "method": {"name": "r²SCAN", "program": "The DFT code and BoltzTraP2 26.3.1", "known_error": "In our tests on 28 metals, its plasma frequencies missed the measured ones by 13% in the median and were mostly too high, most of all in the magnets Fe and FeSn, at 1.7 and 2.6 times the measured."}, "notes": ["BoltzTraP2 interpolated the bands from 2806 irreducible k-points. The sums over the Fermi surface are at 300 K, without spin–orbit coupling. The plasma frequency is Drude's, unscreened. All electrons are taken to have one mean free path λ, which isn't calculated. Correlations that make electrons heavier are left out."], "structure": {"cell": {"a": 14.518, "b": 4.398, "c": 4.864, "beta": 94.88}, "sites": [["Pd", "4i", 0.3531, 0, 0.2014], ["Pt", "2a", 0, 0, 0], ["Zn", "4i", 0.0869, 0, 0.5466], ["Zn", "4i", 0.176, 0, 0.0879], ["Zn", "4i", 0.268, 0, 0.6505], ["Zn", "4i", 0.4535, 0, 0.7376]], "relaxed_in": "r²SCAN", "starting_structure": "a calculated one from the Alexandria database"}, "values": {"plasma_frequency_eV": 6.78, "rms_fermi_velocity_1e5_m_per_s": 9.74, "resistivity_times_mean_free_path_1e-16_ohm_m2": 10.9, "lowest_plasma_frequency_eV": 6.0, "highest_plasma_frequency_eV": 7.82, "resistivity_times_mean_free_path_along_best_axis_1e-16_ohm_m2": 8.49, "resistivity_times_mean_free_path_along_worst_axis_1e-16_ohm_m2": 13.7}, "ground_state": {"method": "r²SCAN", "program": "dft", "energy_above_hull_meV_per_atom": 57, "magnetic_order": "none"}, "notes_on_the_results": {"notes": ["The plasma frequency is 7.82 eV along b, 6.39 at 4° from c and 6.00 at 4° from the normal to the bc plane, with a root mean square of 6.78. On their own k-mesh, these sums have 0.26 states per eV and atom at the Fermi level.", "The resistivity times λ is 8.49 × 10⁻¹⁶ Ω m² along b, 11.8 at 19° from c and 13.7 at 19° from the normal to the bc plane, with a harmonic mean of 10.9."]}, "run_times": {"this_property": ["r²SCAN single point with band energies, 8 runs (11 atoms, 288 k-points): from 15 s (bands at 148 k-points) to 34 s (bands at 1,403 k-points) on 16 vCPUs (AMD EPYC), summing to 3.4 min.", "BoltzTraP2, band interpolation and Boltzmann transport, 4 runs (11 atoms, 6 bands): from 13 s (1,012 irreducible k-points) to 56 s (2,806 irreducible k-points) on 4 vCPUs (AMD EPYC), summing to 97 s.", "Together these used 60 vCPU-minutes."]}}